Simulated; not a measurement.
{"formula": "FeNi2", "space_group": "C2/m", "property": "magnetocrystalline anisotropy and orbital moments", "method": {"name": "r²SCAN with spin–orbit coupling, in the projected form, by second variation, summed by tetrahedra", "program": "dft", "known_error": "On 20 ferromagnetic metals in our tests, given their measured structures and orders, it had the measured easy direction for 16 and the anisotropy constant within a factor of two for 10, but another order can reverse its sign. r²SCAN has no unique form for spins that can tilt. On 60 random magnets with small cells, in the DFT code but with smearing, older PAW data and coarser k-meshes, the spin–orbit part in its multicollinear form, which we trust less, differed from the projected form's by a median of 21%, and had the other sign for 6. In the projected form, second variation came within 10% of self-consistent runs for 56 of the 58 of those that had both."}, "notes": ["The anisotropy field is 2K/M, the magnetic hardness is √(K/μ₀M²), and the bound on the energy product is for a coercivity as large as that field.", "The anisotropy is for 0 K, and includes the dipolar energy. We haven't tested the orbital moments against measurements.", "An element's sites are numbered as they come in the structure.", "The remaining notes are on the crystal's structure and ground state.", "r²SCAN puts the magnetic metals Cr, Fe and Co too low in energy beside many of their compounds, so one that has been made can seem unstable, most of all where that element is among its competing phases.", "r²SCAN can give a metal moments that are too large, or that the real one lacks, and can choose the wrong order."], "values": {"anisotropy_constant_MJ_per_m3": 0.43, "anisotropy_energy_meV_per_magnetic_atom": 0.029, "easy_axis": "[1 0 −0.80]", "hard_axis": "b", "direction_is_clear_of_the_k_point_error": true, "anisotropy_field_T": 0.7, "magnetic_hardness_parameter": 0.48, "bound_on_the_energy_product_kJ_per_m3": 465, "spin_magnetisation_T": 1.53, "orbital_moments_μB": {"spins along [1 0 −0.80]": {"Fe": 0.059, "Ni1": 0.048, "Ni2": 0.048}, "spins along [0.45 0 1]": {"Fe": 0.054, "Ni1": 0.05, "Ni2": 0.045}}}, "measured": ["Measured on FeNi2 (alloy, Fm-3m): saturation moment per atom 1.444 μB (2 K, SQUID)."], "structure": {"cell": {"a": 9.239, "b": 2.496, "c": 5.962, "beta": 106.29}, "sites": [["Fe", "4i", 0.0297, 0, 0.2954], ["Ni", "4i", 0.3094, 0, 0.3649], ["Ni", "4i", 0.3583, 0, 0.9726]], "relaxed_in": "r²SCAN", "starting_structure": "a calculated one from the Alexandria database"}, "ground_state": {"method": "r²SCAN", "program": "dft", "energy_above_hull_meV_per_atom": 72, "magnetic_order": "ferromagnetic"}, "notes_on_the_results": {"notes": ["Spin–orbit coupling is added to the collinear state by second variation. In r²SCAN the spin moments within atomic spheres are Fe 3.03, Ni1 0.76, Ni2 0.80 μB. The magnetic atoms are taken to be those of Fe, Ni1 and Ni2.", "The easiest direction is [1 0 −0.80]. Spins along [0.45 0 1] cost 0.0292 meV per magnetic atom more, and along b, the hardest, 0.0465. The barrier between the first two is K = 0.43 MJ/m³, to within about 0.04 from the k-points and how they are summed.", "In meV per magnetic atom, the energy along [0.45 0 1] less that along [1 0 −0.80] is made of +0.0287 from spin–orbit coupling in second variation with smearing, +0.0004 from removing the smearing and +0.0001 from the dipolar fields between the atoms (without a sample's shape). Half the change in each element's spin–orbit energy is Fe +0.0171, Ni +0.0110. That splits what two elements cause together equally between them, and would add up to the first part if second order were exact.", "Orbital moments are means over a site's atoms, projected on orthogonalised (Löwdin) atomic orbitals, in second variation, and positive where parallel to the atom's spin.", "The dipolar part is summed over the spin density of the run without spin–orbit coupling. It leaves out each atom's field on itself, taking an atom to be all the points that lie nearest to it.", "In its projected form, r²SCAN sees the spin density only along the direction that is being tested, so a tilt of the spins away from that direction has no exchange field.", "The finest k-mesh has 5,400 points. The directions' energies are summed on it by tetrahedra, which have no smearing but converge more slowly with the k-mesh. The density, the spin and orbital moments and the elements' shares have a Gaussian smearing of 0.1 eV. The PAW data and the cutoff, of 561 eV, are the defaults of the DFT code.", "The remaining notes are on the crystal's structure and ground state.", "Another structure of this formula, one from Alexandria in space group I4_1/amd, lies 56 meV per atom below the crystal."]}, "run_times": {"this_property": ["r²SCAN single point (6 atoms, 675 k-points, spin-polarised): 31 s on 4 vCPUs (Intel Xeon).", "NumPy and SciPy, dipolar sum over the spin density: 3 s on 4 vCPUs (Intel Xeon).", "r²SCAN single point with force-theorem magnetic anisotropy, continued from the converged state (6 atoms, 675 k-points, 5,400-point k-mesh for the non-self-consistent bands, spin-polarised): 4.2 min on 4 vCPUs (Intel Xeon).", "Together these used 19 vCPU-minutes."]}}